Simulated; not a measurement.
{"formula": "Pd2CuAu", "space_group": "R3m", "property": "band gap", "method": {"name": "HSE06, without phonons or spin–orbit coupling", "program": "dft", "known_error": "In our tests HSE06 closed several narrow gaps, of up to 0.3 eV, and an optical one of 0.75 eV. A zero can also be false where the real crystal has a lower symmetry."}, "caution": "The crystal's structure or ground state is in some doubt; see the notes after the results.", "values": {"band_gap_eV": 0.0, "band_gap_with_spin_orbit_eV": null}, "structure": {"cell": {"a": 2.78, "c": 26.653}, "sites": [["Pd", "3a", 0, 0, 0], ["Pd", "3a", 0, 0, 0.1797], ["Cu", "3a", 0, 0, 0.5897], ["Au", "3a", 0, 0, 0.7568]], "relaxed_in": "r²SCAN", "starting_structure": "a calculated one from the Alexandria database"}, "ground_state": {"method": "r²SCAN", "program": "dft", "energy_above_hull_meV_per_atom": 56, "band_gap_eV": 0.0, "band_gap_with_spin_orbit_eV": 0.0, "magnetic_order": "none"}, "notes_on_the_results": {"notes": ["HSE06 with spin–orbit coupling wasn't run, since so plain a metal would have no gap with it either.", "The remaining notes are on the crystal's structure and ground state.", "Another structure of this formula, one from Alexandria in space group P4/mmm, lies 44 meV per atom below the crystal."]}, "run_times": {"this_property": ["HSE06 single point with band energies (4 atoms, 256 k-points, bands at 6 k-points): 23 s on 16 vCPUs (Intel Xeon)."]}}